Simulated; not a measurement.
{"formula": "LiTlThSe3", "space_group": "Cmcm", "property": "effective masses", "method": {"name": "r²SCAN+rVV10 without spin–orbit coupling or phonons, as the bare bands' conductivity masses, averaged over each edge's carriers at 300 K", "program": "The DFT code and BoltzTraP2 26.3.1", "known_error": "We have no test on the bands of thorium, whose masses depend strongly on the functional."}, "notes": ["A carrier's mass is the harmonic mean over directions.", "The distance to the next band is the least at one k-point, among the states within 0.1 eV of the edge.", "In reality an actinide's 5f bands are much changed by spin–orbit coupling and by correlation, which are left out, so the figures for any edge that is made of them are only a rough guide.", "Coordinates of k are in the reciprocal axes of the conventional cell.", "The remaining notes are on the crystal's structure and ground state.", "The gap in r²SCAN+rVV10 is typically 20 to 30% too narrow, by our tests."], "structure": {"cell": {"a": 4.308, "b": 13.811, "c": 11.199}, "sites": [["Li", "4c", 0, 0.4577, 0.25], ["Tl", "4c", 0, 0.7406, 0.25], ["Th", "4a", 0, 0, 0], ["Se", "4c", 0, 0.0604, 0.25], ["Se", "8f", 0, 0.3661, 0.0555]], "relaxed_in": "r²SCAN+rVV10", "starting_structure": "a calculated one from the Open Quantum Materials Database"}, "values": {"electron_mass_mₑ": 0.82, "electron_masses_by_direction_mₑ": {"along a": 0.53, "along b": 0.79, "along c": 2.1}, "electron_density_of_states_mass_mₑ": 0.91, "effective_density_of_conduction_states_at_300_K_per_cm3": 2.2e+19, "conduction_bottom_at": "zone-boundary point k = (0, 1, 0)", "distance_to_the_next_conduction_band_eV": 0.12, "hole_mass_mₑ": 0.92, "hole_masses_by_direction_mₑ": {"along a": 0.55, "along b": 1.1, "along c": 1.8}, "hole_density_of_states_mass_mₑ": 1.4, "effective_density_of_valence_states_at_300_K_per_cm3": 4.1e+19, "valence_top_at": "Γ", "distance_to_the_next_valence_band_eV": 0.03}, "ground_state": {"method": "r²SCAN+rVV10", "program": "dft", "energy_above_hull_meV_per_atom": 21, "magnetic_order": "none"}, "run_times": {"this_property": ["r²SCAN+rVV10 single point with band energies, 6 runs (12 atoms, 40 k-points): from 13 s (bands at 42 k-points) to 29 s (bands at 215 k-points) on 16 vCPUs (Intel Xeon), summing to 2.1 min.", "BoltzTraP2, band interpolation and Boltzmann transport (12 atoms, 8 bands, 569 irreducible k-points): 13 s on 4 vCPUs (AMD EPYC).", "Together these used 35 vCPU-minutes."]}}